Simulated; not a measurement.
{"formula": "CrSb", "space_group": "P6_3/mmc", "property": "magnetic ground state among collinear orders", "method": {"name": "r²SCAN", "program": "dft", "known_error": "On metals of V to Ni other than oxides and halides in our tests, it told rightly whether a magnet has a net moment or is an antiferromagnet in 82 of 96, made strong magnets' net moments 14% too large on average, and gave moments to 13 of 22 that have no magnetic order. Its competing phases and elements may have used any of our builds. Put on one zero, their energies agreed within 0.13 meV per atom in nine of ten, but about one magnetic run in fifty ended in another state."}, "notes": ["The moments are spins alone, and a site's is that within a sphere whose radius is about 0.4 of its atom's shortest bond.", "The values with spin–orbit coupling rest on a further run, with no atom moved and the spins started along c. All the others leave it out.", "Plain r²SCAN's moments in the antiferromagnetic metals that we tested were about right where the measured ones are large, but 1 to 2 μB too high where those are about 2 μB or less. Plain r²SCAN also gives moments, small or large, to many metals that have no magnetic order.", "r²SCAN's large moments on Cr made several metals' volumes over 5% too large in our tests."], "caution": "Some of these results are doubtful; see the notes after them.", "values": {"magnetic_order": "antiferromagnetic", "kind_of_order_is_decided_in_this_method": true, "net_moment_μB_per_formula_unit": 0.0, "site_moments_μB": {"Cr": [3.23, -3.23]}, "with_spin_orbit": {"sizes_of_spin_moments_μB": {"Cr": 3.24}}, "without_it_on_the_same_k_points": {"sizes_of_spin_moments_μB": {"Cr": 3.24}}, "list_of_orders": [{"order": "the ground state's order (spins opposed in all of the Cr–Cr pairs at 2.77 Å, none at 4.17 Å and none at 7.23 Å)", "energy_meV_per_magnetic_atom": -197}, {"order": "spins opposed in all of the Cr–Cr pairs at 2.77 Å, 2/3 at 4.17 Å and 2/3 at 7.23 Å", "energy_meV_per_magnetic_atom": -22}, {"order": "parallel spins", "energy_meV_per_magnetic_atom": 0}, {"order": "spins opposed in half of the Cr–Cr pairs at 2.77 Å, 2/3 at 4.17 Å and 2/3 at 7.23 Å", "energy_meV_per_magnetic_atom": 34}]}, "structure": {"cell": {"a": 4.173, "c": 5.531}, "sites": [["Cr", "2a", 0, 0, 0], ["Sb", "2c", "1/3", "2/3", 0.25]], "relaxed_in": "r²SCAN", "starting_structure": "a calculated one from the Open Quantum Materials Database"}, "measured": ["The measured magnetic order is antiferromagnetic, collinear and fully compensated, at 25 K, by polarised neutron diffraction, on a single crystal (Singh et al., arXiv:2511.16086, 2025).", "The measured ordered moment of its Cr atoms is 3.2 ± 0.4 μB, at 25 K, by polarised neutron diffraction, on a single crystal (Singh et al., arXiv:2511.16086, 2025).", "Another published value of the ordered moment of its Cr atoms is 2.48 ± 0.13 μB, at 1.5 K, by neutron diffraction, on a single crystal (Naduvile Thadathil et al., arXiv:2603.25820, 2026).", "A real order can be non-collinear, or repeat over a longer distance than any of the few arrangements that are calculated.", "An ordered moment that is measured by neutrons includes the orbital part, and in an antiferromagnet is lowered by zero-point fluctuations of the spins, while a calculated one is the spin within a sphere."], "ground_state": {"method": "r²SCAN", "program": "dft", "energy_above_hull_meV_per_atom": 0}, "notes_on_the_results": {"notes": ["By their coarse meshes of k-points, the list's energies can be several meV off.", "The crystal's relaxation began in space group Pnma with 8 atoms in the primitive cell, and ended within 0.03 Å of the higher symmetry of space group P6_3/mmc.", "Spins are opposed in all of the Cr–Cr pairs at 2.77 Å. The spins form alternating (001) layers, 2.8 Å apart.", "This is the lowest state found from 21 collinear starts. The list's distances and energies, per Cr, are from rougher runs with fewer k-points, on one structure close to the final one. With the two compared states relaxed and with the full k-points, this state lies 79 meV per Cr below parallel spins. The list leaves out further states, from +83 up."]}}